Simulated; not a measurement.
{"film": "amorphous In–Ga–Sn oxide (In:Ga:Sn = 4:1:1)", "defect": "one added H", "series": "Added H atoms in amorphous In–Ga–Sn oxide (In:Ga:Sn = 4:1:1), from site to site", "method": "Plane-wave PAW DFT in our DFT code, at the one k-point (¼, ¼, ¼) and at the film's own fixed lattice. r²SCAN found the structures, with the middle of a smooth cutoff at 330 eV in the searches and then at 540 eV. HSE06, DD-PBE0 and HISS are single points at those structures, at 510 eV. DD-PBE0 has 1/ε∞ = 0.254 of exact exchange, by the film's calculated ε∞, and HISS is a double range-separated hybrid. An even number of electrons was relaxed without spin, and then tested for a lower magnetic state in r²SCAN, but in the hybrids only at saddles with a narrow gap. \"HSE06, relaxed\" is no single point, but has each structure converged again in HSE06. At each charge DFT relaxed starting structures about the site, and for a full shell that stayed there a learned potential proposed more. The lowest form at the site was taken, which needn't be the lowest in the cell. Where hops were searched, it then settled, step by step, into any lower minimum that it reaches with its electrons kept, either over less than 0.2 eV or, if that minimum is no hop away, by a way no higher than its lowest hop. Values are for the settled form unless they say otherwise. H was searched throughout one sphere, of radius 3.5 Å about an O, so its forms lie at different places. At +1 it's a hydroxyl. At −1 it was searched as H⁻ on metal, and separately as a hydroxyl beside two electrons that metals trap within 4.2 Å of the H, and a level takes the lower of those in each method unless it says otherwise. That second search mostly began by drawing two metals together as the O between them made way, or by making room for a lone pair on any Sn, Sb or Ge. It had no learned potential, hops or settling, so how fast its form arises is unknown, and charge 0 wasn't started from it. A hop moves an O or H by over 1.5 Å to another site, or changes what an H is bonded to. It keeps any trapped electrons at every minimum and saddle on its way, and in r²SCAN has a barrier back of at least 0.15 eV. Its barrier is r²SCAN's highest saddle over the start, with no zero-point energy or correction for images. Where it has several, those within 0.1 eV of that one were tested too, and some lower ones, as where its prefactor is large. Its rate adds the waiting time over any of them that lengthens the wait by a quarter or more in some method. An untested one may still be the slowest. A rate is along that one way, and counts no time in any minimum but the start. A hop's end may fall further. A single hop may be undone, so these aren't the activation energies of diffusion. Climbing-image nudged elastic bands (NEBs) ran towards the likeliest neighbouring minima. A saddle was sought at each hump, and any that converged was relaxed down both sides, until saddles, or NEBs with no hump, joined the two ends, or a few rounds had run. The lowest hops found are given, with each sort of end in turn. Rates are from harmonic transition-state theory with quantum modes and no thermal expansion, times Skodje and Truhlar's tunnelling factor for a parabolic barrier. A prefactor is one saddle's rate divided by exp(−barrier/kT), so it includes the zero-point energy, which the barrier leaves out. Every method's rate has r²SCAN's prefactor, in which any other mode within 15 cm⁻¹ of zero counts as 15. The modes are the whole cell's, at the lower cutoff. Structures and charges are r²SCAN's. A metal counts as bonded to O and to H within 2.65 and 2.45 Å for In, 2.35 and 2.2 Å for Ga and 2.6 and 2.35 Å for Sn. A bond to O is broken or made if it passes that by 0.15 Å on both sides. Coordinates are in Å from the O, the vacant site, the H or the middle of two H.", "film's_making": "The film is modelled by 6 cubic and periodic cells of 155 atoms, with no surface and no hydrogen of their own. They're fully oxidised (In at +3, Ga at +3, Sn at +4), so no cation dopes them, and they have no carriers. A learned potential cooled each from a melt, at 30 K/ps from 1,900 to 700 K, at no pressure. Its cations began mixed at random, and cells so small can't show whether they would separate. r²SCAN relaxed the cells to zero pressure, though a cube keeps a shear stress, mostly of 1 to 2 GPa, and aged them: it put a vacancy (neutral, and +2) or a proton at each O, or a hydride beside each metal atom, relaxed, undid that and relaxed again, and kept forms that were over 0.04 eV lower with no O–O or metal–metal bond. A wider search can still find lower ones. A sputtered or ALD film isn't made so, and its structure may differ.", "known_errors": "A random sample of defects was repeated, across some tens of amorphous oxides of In or Sn with various other cations. At the same structures, 55 r²SCAN barriers differed in VASP by 0.04 eV (root mean square; 5% of their mean). Against the RPA at the same structures, 227 barriers differed by 14% of their mean in r²SCAN, 8% in HSE06, 7% in DD-PBE0 and 18% in HISS (root mean squares). On average r²SCAN's were 7% lower, and HISS's 7% higher. The following tests are of the same methods in amorphous In–Ga–Zn oxides, and not in this film. At 34 sites r²SCAN's search was repeated with twice the effort and another seed. Of their 50 lowest barriers, 37 stayed within 0.05 eV. The rest moved by a median of 24%, and three several-fold, mostly as the defect began in another form. At the full cutoff and with opposite finite differences, 12 hops' r²SCAN prefactors moved by 0.08 of a decade (root mean square; 20%), but the harmonic approximation itself wasn't tested. Converged again in cells eight times as large, in r²SCAN at the lower cutoff, 61 barriers moved by 0.10 eV (root mean square; 12% of their mean), and most where the defect rearranges the film widely. Nine more had saddles whose filled level lay over r²SCAN's conduction edge or within 0.3 eV of it, and at least four of those ionised. Even with their electrons kept at the defect, the nine fell by 25% on average (17% in HSE06 at those structures), and two by over 75%. ", "lab_check": "Nothing that this method gives for defects in this film has been checked against measurements. Against six measured amorphous oxides with Sn or Mg, HSE06's gaps were on average 31% too narrow, and HISS's and DD-PBE0's 12 and 15% off (root mean squares). What follows is of the same method in oxides of In, Ga and Zn alone. We found no measurement of single hops in a film, or of H⁻'s, so only H⁺'s long-range diffusion was tested. For H⁺ in crystalline In₂O₃, HSE06's diffusivity at 450 °C was 6 times the measured one, within our bar of 30 times, but its activation energy was 44% (0.21 eV) too high, which misses our bar of 25%. In amorphous InGaZnO₄, HSE06's diffusivity (a geometric mean of eight cells) was off from four measured ones by a factor of 12 (from the logarithms' root mean square), within the bar of 30, being about 12 times too low at 100 °C and 19 times too high at 400. Its activation energy was 54% (0.44 eV) over the slope through those four, which misses the bar of 25%, and the other methods' were 46 to 68% over. The search was widened after the first comparison, in which HSE06 had a factor of 14 and 61%. The four are from one study, by way of a later paper's figure, of films rich in H whose ratio we took to be 1:1:1, and don't lie on one line: deuterium's slope up to 200 °C is 0.89 eV, and H's from 300 °C is 1.29. In crystalline ZnO, where we set no bar as measured slopes disagree, HSE06's diffusivity at 300 °C was about 85 times two measured ones, which traps may lower. Models of films' anneals and transistors' drift that were built on like calculations have missed their tests against measurements.", "cell": {"atoms": "In40 Ga10 Sn10 O95", "side_Å": 12.74, "film's_density_g/cm³": 6.61}, "site": "cell 2, site 110, an O that was chosen at random, apart from its cell's others", "charges": [{"charge": "+1", "start": {"hydrogen_is": "a hydroxyl", "hydrogen": [{"nearest_O_Å": 0.995, "next_O_Å": 1.73, "between_those_O_Å": 2.73, "nearest_O's_metals": "In at 2.16 Å (5 O), In at 2.20 Å (6 O), In at 2.48 Å (6 O)", "Bader_charge_e": 0.61}]}, "search": "29 relaxations at neighbouring places, 38 NEBs and 44 saddles", "hops": [{"hop": "the proton moves to another O", "saddles_on_the_way": 2, "H_moves_Å": [1.36], "film's_change": {"furthest_move": "O by 1.99 Å", "move_over_0.5_Å": "4 O and 1 In", "bonds_broken": "5 In–O", "bonds_made": "3 In–O"}, "saddle": {"its_unstable_mode_moves_most": "O", "hydrogen": [{"nearest_O_Å": 0.982, "next_O_Å": 1.95, "between_those_O_Å": 2.66, "nearest_O's_metals": "Ga at 1.94 Å (4 O), In at 2.19 Å (6 O), In at 2.34 Å (6 O)", "Bader_charge_e": 0.62}], "moving_O's_metals": "In at 2.05 Å (6 O), In at 2.06 Å (5 O)", "atoms_within_3.5_Å_of_the_moving_O_xyz": "O 0.00 0.00 0.00; H -0.57 1.41 1.23; In 0.47 0.15 -1.99; In 1.29 -0.81 1.39; Ga -2.22 0.90 -0.22; O -1.44 1.28 -1.80; O -1.50 1.70 1.39; O -0.03 -2.49 1.29; In -0.37 -2.64 -0.96; O 1.48 -1.82 -1.66; O 0.58 0.62 2.82; O -2.83 -0.77 0.20; O 1.86 1.70 -2.08; O -1.08 -1.56 -2.70; O 3.11 0.58 0.95", "imaginary_wavenumber_cm⁻¹": 75}, "end": {"hydrogen_is": "a hydroxyl", "hydrogen": [{"nearest_O_Å": 1.004, "next_O_Å": 1.6, "between_those_O_Å": 2.6, "nearest_O's_metals": "In at 2.10 Å (5 O), In at 2.17 Å (5 O)", "Bader_charge_e": 0.62}]}, "end_over_the_start_eV": {"r²SCAN": 0.16, "HSE06": 0.03, "DD-PBE0": 0.03, "HISS": -0.09, "HSE06, relaxed": 0.03}, "barrier_eV": {"r²SCAN": 0.87, "HSE06": 0.96, "DD-PBE0": 0.97, "HISS": 1.1, "HSE06, relaxed": 0.96}, "barrier's_range_across_methods": {"eV": 0.23, "percent_of_their_mean": 24}, "repeats": [{"method": "r²SCAN in VASP 6.6.1, with its usual PAW potentials (In_d, Ga_d, Sn_d, O and H), at 600 eV and at the same k-point and structures. Where a filled level lies within 0.5 eV of the conduction edge, the lower of a singlet and a triplet is taken. A charged cell's PBEsol start warns of BRMIX, as it begins from neutral atoms.", "barrier_eV": 0.86}], "zero-point_change_eV": -0.04, "other_saddles_that_slow_it": [{"over_r²SCAN's_highest_eV": {"r²SCAN": -0.05, "HSE06": -0.19, "DD-PBE0": -0.2, "HISS": -0.34}, "imaginary_wavenumber_cm⁻¹": 48, "zero-point_change_eV": 0.0, "prefactor_THz": {"100 °C": 4.4, "250 °C": 4.2, "400 °C": 3.9}}], "rates": {"100 °C": {"prefactor_THz": 80.0, "log10_of_the_rate_per_second": {"r²SCAN": 1.5, "HSE06": 0.9, "DD-PBE0": 0.8, "HISS": -0.9, "HSE06, relaxed": 0.9}, "range_in_decades": 2.4, "H's_rate_over_D's": 1.2}, "250 °C": {"prefactor_THz": 76.0, "log10_of_the_rate_per_second": {"r²SCAN": 4.7, "HSE06": 4.5, "DD-PBE0": 4.4, "HISS": 3.3, "HSE06, relaxed": 4.5}, "range_in_decades": 1.4, "H's_rate_over_D's": 1.2}, "400 °C": {"prefactor_THz": 76.0, "log10_of_the_rate_per_second": {"r²SCAN": 6.4, "HSE06": 6.4, "DD-PBE0": 6.4, "HISS": 5.6, "HSE06, relaxed": 6.4}, "range_in_decades": 0.8, "H's_rate_over_D's": 1.1}}, "notes": ["Its rates, and H's over D's (in r²SCAN), count the other saddle given too, while the barrier and the prefactor beside them are those of r²SCAN's highest alone. A height over it is from single points at both saddles, as the search left them, with spin tested only at a narrow gap. Relaxed HSE06 takes HSE06's."]}, {"hop": "the proton moves to another O", "saddles_on_the_way": 2, "H_moves_Å": [3.01], "film's_change": {"furthest_move": "O by 2.10 Å", "move_over_0.5_Å": "5 O and 3 In", "bonds_broken": "7 In–O", "bonds_made": "4 In–O"}, "saddle": {"its_unstable_mode_moves_most": "H", "hydrogen": [{"nearest_O_Å": 1.002, "next_O_Å": 1.67, "between_those_O_Å": 2.52, "nearest_O's_metals": "In at 2.15 Å (6 O), In at 2.21 Å (5 O), In at 2.51 Å (6 O)", "Bader_charge_e": 0.61}], "atoms_within_3.5_Å_of_the_moving_H_xyz": "H 0.00 0.00 0.00; O 0.66 0.18 -0.73; O -0.08 -0.80 1.46; In 1.92 0.38 1.07; In -0.69 -1.44 -2.10; In -2.14 -1.22 1.03; O -2.66 0.64 -0.26; In 0.57 1.43 -2.49; O -1.62 -2.57 -0.60; O 1.11 1.91 2.21; Ga -2.17 2.41 -0.57; O -1.41 3.00 0.99", "imaginary_wavenumber_cm⁻¹": 115}, "end": {"hydrogen_is": "a hydroxyl", "hydrogen": [{"nearest_O_Å": 0.982, "next_O_Å": 1.76, "between_those_O_Å": 2.73, "nearest_O's_metals": "In at 2.13 Å (6 O), In at 2.31 Å (5 O)", "Bader_charge_e": 0.59}]}, "end_over_the_start_eV": {"r²SCAN": 0.32, "HSE06": 0.2, "DD-PBE0": 0.2, "HISS": 0.12, "HSE06, relaxed": 0.21}, "barrier_eV": {"r²SCAN": 0.94, "HSE06": 0.9, "DD-PBE0": 0.9, "HISS": 0.9, "HSE06, relaxed": 0.91}, "barrier's_range_across_methods": {"eV": 0.04, "percent_of_their_mean": 5}, "zero-point_change_eV": -0.02, "other_saddles_that_slow_it": [{"over_r²SCAN's_highest_eV": {"r²SCAN": -0.04, "HSE06": -0.01, "DD-PBE0": -0.01, "HISS": -0.01}, "imaginary_wavenumber_cm⁻¹": 171, "zero-point_change_eV": 0.0, "prefactor_THz": {"100 °C": 10.0, "250 °C": 12.0, "400 °C": 13.0}}], "rates": {"100 °C": {"prefactor_THz": 20.0, "log10_of_the_rate_per_second": {"r²SCAN": 0.4, "HSE06": 0.8, "DD-PBE0": 0.8, "HISS": 0.8, "HSE06, relaxed": 0.6}, "range_in_decades": 0.4, "H's_rate_over_D's": 1.2}, "250 °C": {"prefactor_THz": 19.0, "log10_of_the_rate_per_second": {"r²SCAN": 4.0, "HSE06": 4.3, "DD-PBE0": 4.2, "HISS": 4.3, "HSE06, relaxed": 4.1}, "range_in_decades": 0.3, "H's_rate_over_D's": 1.1}, "400 °C": {"prefactor_THz": 19.0, "log10_of_the_rate_per_second": {"r²SCAN": 6.0, "HSE06": 6.2, "DD-PBE0": 6.2, "HISS": 6.2, "HSE06, relaxed": 6.1}, "range_in_decades": 0.2, "H's_rate_over_D's": 1.1}}, "notes": ["Its rates, and H's over D's (in r²SCAN), count the other saddle given too, while the barrier and the prefactor beside them are those of r²SCAN's highest alone. A height over it is from single points at both saddles, as the search left them, with spin tested only at a narrow gap. Relaxed HSE06 takes HSE06's."]}, {"hop": "the proton moves to another O", "saddles_on_the_way": 2, "H_moves_Å": [3.46], "film's_change": {"furthest_move": "O by 1.92 Å", "move_over_0.5_Å": "3 O and 1 In", "bonds_broken": "4 In–O", "bonds_made": "3 In–O"}, "saddle": {"its_unstable_mode_moves_most": "H", "hydrogen": [{"nearest_O_Å": 1.22, "next_O_Å": 1.25, "between_those_O_Å": 2.47, "nearest_O's_metals": "In at 2.11 Å (6 O), In at 2.19 Å (5 O), In at 2.30 Å (6 O)", "Bader_charge_e": 0.6}], "atoms_within_3.5_Å_of_the_moving_H_xyz": "H 0.00 0.00 0.00; O 1.18 -0.18 -0.27; O -1.22 0.15 0.24; Ga -1.04 2.01 -0.11; In 0.48 -1.95 -1.55; In -0.97 -1.87 1.55; O -0.09 2.18 -1.66; In 1.65 0.91 -2.01; O 1.07 -1.63 1.99; O -0.16 -0.46 -2.85; In 2.48 -0.18 1.49; O -0.31 2.56 1.46; O -0.49 -3.17 -0.11; In -0.59 1.32 3.11", "imaginary_wavenumber_cm⁻¹": 1008}, "end": {"hydrogen_is": "a hydroxyl", "hydrogen": [{"nearest_O_Å": 0.993, "next_O_Å": 1.86, "between_those_O_Å": 2.84, "nearest_O's_metals": "Ga at 1.92 Å (4 O), Sn at 2.22 Å (6 O)", "Bader_charge_e": 0.61}]}, "end_over_the_start_eV": {"r²SCAN": 0.45, "HSE06": 0.34, "DD-PBE0": 0.34, "HISS": 0.22, "HSE06, relaxed": 0.34}, "barrier_eV": {"r²SCAN": 1.12, "HSE06": 1.17, "DD-PBE0": 1.17, "HISS": 1.24, "HSE06, relaxed": 1.13}, "barrier's_range_across_methods": {"eV": 0.12, "percent_of_their_mean": 10}, "zero-point_change_eV": -0.12, "other_saddles_that_slow_it": [{"over_r²SCAN's_highest_eV": {"r²SCAN": -0.22, "HSE06": -0.28, "DD-PBE0": -0.28, "HISS": -0.36}, "imaginary_wavenumber_cm⁻¹": 171, "zero-point_change_eV": 0.0, "prefactor_THz": {"100 °C": 10.0, "250 °C": 12.0, "400 °C": 13.0}}], "rates": {"100 °C": {"prefactor_THz": 1200.0, "log10_of_the_rate_per_second": {"r²SCAN": -0.1, "HSE06": -0.7, "DD-PBE0": -0.8, "HISS": -1.6, "HSE06, relaxed": -0.2}, "range_in_decades": 1.5, "H's_rate_over_D's": 4.5}, "250 °C": {"prefactor_THz": 340.0, "log10_of_the_rate_per_second": {"r²SCAN": 3.6, "HSE06": 3.3, "DD-PBE0": 3.2, "HISS": 2.6, "HSE06, relaxed": 3.6}, "range_in_decades": 1.0, "H's_rate_over_D's": 2.6}, "400 °C": {"prefactor_THz": 190.0, "log10_of_the_rate_per_second": {"r²SCAN": 5.7, "HSE06": 5.5, "DD-PBE0": 5.4, "HISS": 5.0, "HSE06, relaxed": 5.8}, "range_in_decades": 0.8, "H's_rate_over_D's": 2.0}}, "notes": ["Its rates, and H's over D's (in r²SCAN), count the other saddle given too, while the barrier and the prefactor beside them are those of r²SCAN's highest alone. A height over it is from single points at both saddles, as the search left them, with spin tested only at a narrow gap. Relaxed HSE06 takes HSE06's."]}]}, {"charge": "−1", "start": {"hydrogen_is": "H on metal", "hydrogen": [{"nearest_O_Å": 2.2, "its_metals": "In at 1.79 Å (3 O), In at 2.07 Å (4 O)", "Bader_charge_e": -0.38}]}, "search": "41 relaxations at neighbouring places, 21 NEBs and 31 saddles", "ionising": "It can give electrons to the conduction band, as it becomes a hydroxyl. In r²SCAN the lowest such way found has its top 0.65 eV over the start. That is only an upper bound, and has no rate, since the band lies well over its true edge at this k-point.", "hops": [{"hop": "from H on metal to a hydroxyl", "saddles_on_the_way": 1, "H_moves_Å": [1.14], "film's_change": {"furthest_move": "In by 0.26 Å"}, "saddle": {"its_unstable_mode_moves_most": "H", "hydrogen": [{"nearest_O_Å": 1.521, "its_metals": "In at 1.94 Å (3 O), In at 2.28 Å (4 O)", "Bader_charge_e": -0.11}], "atoms_within_3.5_Å_of_the_moving_H_xyz": "H 0.00 0.00 0.00; O 1.16 -0.47 -0.87; In -0.88 1.35 1.09; In -1.57 -1.56 0.55; In 1.09 1.18 -2.17; In 2.68 -0.55 0.57; O -2.31 -0.19 1.97; O -2.28 -1.59 -1.35; O 0.72 2.89 -0.99; O 0.36 1.95 2.69; O -0.60 -2.49 2.20; O -0.75 1.16 -3.11; O 2.04 -2.51 1.13", "imaginary_wavenumber_cm⁻¹": 919}, "end": {"hydrogen_is": "a hydroxyl", "hydrogen": [{"nearest_O_Å": 0.982, "next_O_Å": 3.04, "between_those_O_Å": 2.99, "nearest_O's_metals": "In at 2.14 Å (5 O), In at 2.16 Å (6 O)", "Bader_charge_e": 0.5}], "trapped_electrons": {"of_the_highest_filled_level": "In with 3 O has 20% (and gains 0.74 e), In with 4 O has 7% (and gains 0.27 e)", "closest_of_those_metals": "In–In at 2.92 Å, against 3.26 in the perfect film"}}, "end_over_the_start_eV": {"r²SCAN": -0.57, "HSE06": -0.61, "DD-PBE0": -0.6, "HISS": -0.48, "HSE06, relaxed": -0.62}, "barrier_eV": {"r²SCAN": 0.25, "HSE06": 0.32, "DD-PBE0": 0.33, "HISS": 0.5, "HSE06, relaxed": 0.32}, "barrier's_range_across_methods": {"eV": 0.25, "percent_of_their_mean": 73}, "repeats": [{"method": "r²SCAN in VASP 6.6.1, with its usual PAW potentials (In_d, Ga_d, Sn_d, O and H), at 600 eV and at the same k-point and structures. Where a filled level lies within 0.5 eV of the conduction edge, the lower of a singlet and a triplet is taken. A charged cell's PBEsol start warns of BRMIX, as it begins from neutral atoms.", "barrier_eV": 0.21}], "zero-point_change_eV": -0.09, "rates": {"100 °C": {"prefactor_THz": 150.0, "log10_of_the_rate_per_second": {"r²SCAN": 10.9, "HSE06": 9.9, "DD-PBE0": 9.8, "HISS": 7.5, "HSE06, relaxed": 9.9}, "range_in_decades": 3.4, "H's_rate_over_D's": 2.5}, "250 °C": {"prefactor_THz": 71.0, "log10_of_the_rate_per_second": {"r²SCAN": 11.5, "HSE06": 10.8, "DD-PBE0": 10.7, "HISS": 9.1, "HSE06, relaxed": 10.8}, "range_in_decades": 2.4, "H's_rate_over_D's": 1.9}, "400 °C": {"prefactor_THz": 51.0, "log10_of_the_rate_per_second": {"r²SCAN": 11.9, "HSE06": 11.3, "DD-PBE0": 11.2, "HISS": 10.0, "HSE06, relaxed": 11.3}, "range_in_decades": 1.9, "H's_rate_over_D's": 1.7}}}, {"hop": "H moves among the metals", "saddles_on_the_way": 2, "H_moves_Å": [2.89], "film's_change": {"furthest_move": "O by 1.29 Å", "move_over_0.5_Å": "2 O", "bonds_broken": "4 In–O", "bonds_made": "3 In–O"}, "saddle": {"its_unstable_mode_moves_most": "H", "hydrogen": [{"nearest_O_Å": 2.143, "its_metals": "In at 1.81 Å (4 O), In at 2.36 Å (6 O)", "Bader_charge_e": -0.39}], "atoms_within_3.5_Å_of_the_moving_H_xyz": "H 0.00 0.00 0.00; In -0.66 -1.22 1.16; O 1.88 0.71 0.74; In -1.10 -0.14 -2.09; O -1.78 -1.46 -0.62; In 0.36 1.76 1.81; O 0.26 1.41 -2.26; In 2.04 1.51 -1.22; O -1.04 0.30 2.61", "imaginary_wavenumber_cm⁻¹": 249}, "end": {"hydrogen_is": "H on metal", "hydrogen": [{"nearest_O_Å": 2.559, "its_metals": "In at 1.73 Å (4 O)", "Bader_charge_e": -0.32}]}, "end_over_the_start_eV": {"r²SCAN": -0.35, "HSE06": -0.31, "DD-PBE0": -0.31, "HISS": -0.25, "HSE06, relaxed": -0.33}, "barrier_eV": {"r²SCAN": 0.36, "HSE06": 0.4, "DD-PBE0": 0.4, "HISS": 0.49, "HSE06, relaxed": 0.39}, "barrier's_range_across_methods": {"eV": 0.12, "percent_of_their_mean": 30}, "zero-point_change_eV": -0.04, "other_saddles_that_slow_it": [{"over_r²SCAN's_highest_eV": {"r²SCAN": -0.1, "HSE06": -0.04, "DD-PBE0": -0.04, "HISS": 0.01}, "imaginary_wavenumber_cm⁻¹": 105, "zero-point_change_eV": -0.04, "prefactor_THz": {"100 °C": 39.0, "250 °C": 35.0, "400 °C": 33.0}}], "rates": {"100 °C": {"prefactor_THz": 24.0, "log10_of_the_rate_per_second": {"r²SCAN": 8.5, "HSE06": 7.9, "DD-PBE0": 7.9, "HISS": 6.6, "HSE06, relaxed": 8.0}, "range_in_decades": 1.9, "H's_rate_over_D's": 1.4}, "250 °C": {"prefactor_THz": 21.0, "log10_of_the_rate_per_second": {"r²SCAN": 9.8, "HSE06": 9.4, "DD-PBE0": 9.4, "HISS": 8.4, "HSE06, relaxed": 9.4}, "range_in_decades": 1.4, "H's_rate_over_D's": 1.3}, "400 °C": {"prefactor_THz": 19.0, "log10_of_the_rate_per_second": {"r²SCAN": 10.5, "HSE06": 10.2, "DD-PBE0": 10.2, "HISS": 9.4, "HSE06, relaxed": 10.2}, "range_in_decades": 1.1, "H's_rate_over_D's": 1.3}}, "notes": ["Its rates, and H's over D's (in r²SCAN), count the other saddle given too, while the barrier and the prefactor beside them are those of r²SCAN's highest alone. A height over it is from single points at both saddles, as the search left them, with spin tested only at a narrow gap. Relaxed HSE06 takes HSE06's."]}]}], "note_on_the_runs": "A run of rough relaxations has up to four, with the time of all and the steps of the longest.", "run_times": ["rough r²SCAN relaxations of a search, in our DFT code, 20 runs (156 atoms): 141 to 1,040 s each on 4 vCPUs (AMD EPYC, Intel Xeon).", "rough r²SCAN bands, with their saddles and descents, in our DFT code, 59 runs (156 atoms): 483 to 3,487 s each on 4 vCPUs (AMD EPYC, Intel Xeon).", "r²SCAN saddle search and single point, in our DFT code, 6 runs (156 atoms): 209 to 489 s each on 8 vCPUs (AMD EPYC, Intel Xeon).", "single points in HSE06, DD-PBE0, HISS, with the search for lower states, in our DFT code, 10 runs (156 atoms): 37 to 61 s each on one H100.", "HSE06 saddle search and single point, in our DFT code, 5 runs (156 atoms): 30 to 57 s each on one H100.", "r²SCAN relaxation and single point, in our DFT code, 5 runs (156 atoms): 173 to 660 s each on 8 vCPUs (AMD EPYC, Intel Xeon).", "HSE06 relaxation and single point, in our DFT code, 5 runs (156 atoms): 23 to 28 s each on one H100.", "the whole cell's rough r²SCAN force constants, by finite differences, in our DFT code, 10 runs (156 atoms): 168 to 223 s each on one H100.", "single points in r²SCAN, HSE06, DD-PBE0, HISS, with the search for lower states, in our DFT code, 7 runs (156 atoms): 40 to 50 s each on one H100."]}